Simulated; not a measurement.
{"property": "XPS core-level shifts at a defect", "host": "zinc-blende AlAs", "formula": "AlAs", "space_group": "F-43m", "defect": "Si on a site of Al next to Te on a site of As", "symbol": "Si_Al–Te_As(0)", "charge": 0, "series": ["Core-level shifts of Te in zinc-blende AlAs", "Core-level shifts of Si in zinc-blende AlAs", "Core-level shifts of the host's atoms around a guest on a site of Al next to Te on a site of As in zinc-blende AlAs"], "method": "Every value is calculated by DFT, and not measured, in the plane-wave PAW program VASP 6.6.1. The cell has 216 sites, on a lattice from r²SCAN in our DFT code, with one mean-value k-point, a cutoff of 320 eV and the PAW files Al_GW, As_GW, Si_GW and Te_GW. The start is the lowest state of this charge in an earlier search of many sites, shapes and spins, in r²SCAN and HSE06. Its relaxation is in the meta-GGA r²SCAN, as a closed shell. That state's bonds, charges and core levels are used to choose at most three atoms, within 5.5 Å of the defect. On that structure, r²SCAN, the screened hybrid HSE06 and the GGA PBEsol give each one's binding energy as the difference of two total energies (ΔSCF), without and with a whole core hole. Its electron leaves the cell, the valence electrons relax, and the atoms and the other core electrons are held. The hole has no spin, and there is no spin–orbit coupling. Such an energy holds a constant of the PAW file, so only its shift is given, from a reference in the same supercell. Our own code aligns each cell with the perfect one by its far atoms' core levels, and takes out the potential of a charged defect's images, as Kumagai and Oba's point charges (Phys. Rev. B 89, 195205) in the crystal's calculated static permittivity. Bader charges are from critic2, with the smooth valence density summed in the whole density's basins, so they can differ from all-electron ones. The warm-ups start from neutral atoms' density, which in a charged cell draws a harmless warning from VASP's mixer (BRMIX).", "definitions": "A positive shift is to a higher binding energy. It's that between two peaks of one sample, with one Fermi level, in the limit of few defects. A defect that moves the Fermi level also moves all the peaks together, which isn't counted. A charged defect's own potential is counted, with no screening by free carriers or by a nearby defect of the other sign. The initial-state part is from the Kohn–Sham core level in the ground state, and the screening part is the rest, which is negative where the electrons screen the hole better than at the reference. The final state is the one that an SCF with a closed shell reached, and there are no satellites, widths or intensities. Few atoms lie beside a dilute defect, so a shift doesn't show that its peak could be seen. A small v is a vacancy.", "lab_check": "This method missed its lab check, whose mark was a mean miss of 25%. On 36 shifts of a host's atom with one or two known bonds changed, r²SCAN's mean miss was 0.63 eV, or 56% of the measured shifts' mean size (59% in HSE06 and 52% in PBEsol). Of the 34 that were measured at 0.3 eV or more, it gave 33 the right sign and 1 almost no shift, but it gave the smaller shift of Si–H in silicon the wrong sign. All are lines of O, C, Si, Ge or As, so no metal's line was checked, and none was measured at a lone defect in a bulk crystal. They are of the same bond at a surface, at an interface or in a film, where its strain, screening and charge differ. Our shift was too large in 13 of the 14 where our defect was charged (mostly O–H), and too small in 15 of the 22 where it was neutral. On 6 shifts between two forms of a guest, mostly in heavily doped or implanted samples, r²SCAN's mean miss was 2.55 eV (89%), with every sign right. Most of that miss is from two shifts in SiO₂ between forms of opposite charge, which it made about 2.5 times too large.", "known_error": "In our tests in r²SCAN, a cell about twice as large moved 35 shifts at 16 charged defects by a mean 0.02 eV (1.5% of their mean size) and at most 0.08, and 12 shifts at 6 neutral ones by a mean 0.04 eV (6%) and at most 0.15, at a deep defect in silicon. A cutoff of 600 eV with harder PAW files for the light elements moved 20 shifts by a mean 0.01 eV (0.7%). Like atoms' core levels in the perfect cells differ by up to 0.04 eV, and mostly by under 0.01, so a shift of under 0.1 eV means little. Searching 61 defects again, with three times the random moves, found a lower state at 7 of their 183 stable charges (4%).", "notes": ["With one k-point, atoms that should be alike beside a deep defect in silicon can differ in their places and shifts, and the most shifted of them is the one given. This host has shown the same error.", "In our tests on a few gas molecules, the frozen core of this PAW file for Si made Si 2p shifts about 10% larger than all-electron ΔSCF's in PySCF with bonds to F or Cl, and about 20% with bonds to O.", "In our tests on a few gas molecules, the frozen core of this PAW file for Al put two Al 2p shifts a mean 0.15 eV (12%) off all-electron ΔSCF's in PySCF."], "lines": [{"line": "Te 3d", "atom": "Te1", "which": "the defect's own Te", "neighbours_in_r²SCAN": "3 Al at 2.63 to 2.64 Å", "Bader_charge_in_r²SCAN_e": -1.33, "against": "the line of Te_As(+1) in the same crystal", "shift_eV": {"r²SCAN": -0.94, "HSE06": -0.93, "PBEsol": -0.85}, "agreement_between_methods": "The three methods agree on the sign. They span 0.09 eV, or 10% of their mean size.", "parts_in_r²SCAN_eV": {"initial_state": -0.99, "screening": 0.05}, "alignment_and_images_included_in_r²SCAN_eV": -0.23, "reference_sites_in_r²SCAN": [{"neighbours": "4 Al at 2.69 Å", "Bader_charge_e": -1.42}]}, {"line": "Si 2p", "atom": "Si2", "which": "the defect's own Si", "neighbours_in_r²SCAN": "3 As at 2.41 Å and 3 Al at 2.93 to 2.94 Å", "Bader_charge_in_r²SCAN_e": 0.55, "against": "the line of Si_Al(+1) in the same crystal", "note": "With the hole in the reference the far atoms feel only part of the charge that they do of a hole in the perfect crystal (72% in r²SCAN). So some charge may have fallen towards that hole, or another final state may lie close by, and this shift is less sure.", "shift_eV": {"r²SCAN": -1.62, "HSE06": -1.59, "PBEsol": -1.41}, "agreement_between_methods": "The three methods agree on the sign. They span 0.21 eV, or 14% of their mean size.", "parts_in_r²SCAN_eV": {"initial_state": -1.57, "screening": -0.05}, "alignment_and_images_included_in_r²SCAN_eV": -0.19, "reference_sites_in_r²SCAN": [{"neighbours": "4 As at 2.40 Å"}]}, {"line": "Al 2p", "atom": "Al8", "which": "the Al whose bonds the defect changes most, or one of several such, which is on or near a site of its own, 2.6 Å from the nearest part of the defect", "neighbours_in_r²SCAN": "3 As at 2.44 to 2.45 Å and 1 Te at 2.64 Å", "Bader_charge_in_r²SCAN_e": 1.98, "against": "the line of Al in the perfect crystal", "shift_eV": {"r²SCAN": 0.13, "HSE06": 0.15, "PBEsol": 0.12}, "agreement_between_methods": "The three methods agree on the sign. They span 0.03 eV, or 22% of their mean size.", "parts_in_r²SCAN_eV": {"initial_state": 0.15, "screening": -0.02}, "alignment_and_images_included_in_r²SCAN_eV": 0.04, "reference_sites_in_r²SCAN": [{"neighbours": "4 As at 2.46 Å", "Bader_charge_e": 1.99}]}], "structure_in_r²SCAN": {"shape": "One Te lies on a 4-fold site of As, with 3 Al at 2.63 to 2.64 Å. One Si lies between the sites, with 3 As at 2.41 Å and 3 Al at 2.93 to 2.94 Å. A 4-fold site of Al is empty, 2.29 Å from the Te and 1.43 Å from the Si. Those two atoms are 3.72 Å apart.", "largest_force_eV_per_Å": 0.02, "triplet_above_the_closed_shell_at_this_structure_and_k_point_eV": 1.54, "nearest_and_most_shifted_atoms": {"columns": "atom, x, y and z (Å from the defect's middle), Bader charge (e), and initial-state shift (eV; Al 2p, As 3d, Si 2p and Te 3d) from its own site in the perfect crystal, or for one of the defect's own atoms from its reference", "rows": ["Te1 1.156 1.159 1.156 -1.33 -0.99", "Si2 -0.992 -0.994 -0.991 +0.55 -1.57", "As3 -1.582 1.269 -1.583 -1.73 +0.16", "As4 1.268 -1.585 -1.589 -1.72 +0.16", "As5 -1.588 -1.585 1.271 -1.72 +0.15", "Al6 2.753 2.753 -0.204 +1.98 +0.14", "Al7 -0.204 2.754 2.752 +1.98 +0.15", "Al8 2.752 -0.203 2.751 +1.98 +0.15", "Al9 -2.988 -0.204 -2.989 +1.99 -0.10", "Al10 -2.991 -2.991 -0.202 +1.99 -0.11", "Al11 -0.200 -2.994 -2.994 +1.99 -0.11", "As12 -1.591 -4.462 -1.591 -1.98 -0.08", "As13 -1.588 -1.590 -4.463 -1.98 -0.08", "As14 -4.464 -1.591 -1.589 -1.98 -0.08", "Al15 2.665 -3.005 -0.142 +1.99 +0.07", "Al16 -3.004 2.665 -0.140 +1.99 +0.07", "As17 -4.425 -4.425 1.232 -1.99 -0.11"]}, "references": {"Si_Al(+1)": "One Si lies on a 4-fold site of Al, with 4 As at 2.40 Å.", "Te_As(+1)": "One Te lies on a 4-fold site of As, with 4 Al at 2.69 Å."}, "primitive_cell_Å": ["2.8394 -2.8394 0.0000", "-2.8394 0.0000 -2.8393", "2.8394 2.8394 0.0000"], "supercell_matrix": [[-3, -6, -3], [-3, 0, 3], [-3, 0, -3]], "nearest_image_Å": 17}, "run_times": ["r²SCAN relaxation in VASP, with core levels and a triplet's single point, 3 runs (216 atoms): 874 to 1,244 s each on 16 vCPUs (AMD EPYC).", "r²SCAN relaxation of the perfect cell in VASP, with core levels (216 atoms): 472 s on 16 vCPUs (AMD EPYC).", "r²SCAN single point in VASP, and its Bader charges in critic2, 4 runs (216 atoms): 317 to 479 s each on 16 vCPUs (AMD EPYC, Intel Xeon).", "r²SCAN single points without a core hole and with each, in VASP, from a semilocal warm-up, 5 runs (216 atoms): 561 to 1,600 s each on 16 vCPUs (AMD EPYC).", "HSE06 single point without a core hole, in VASP, from a semilocal warm-up, 4 runs (216 atoms): 947 to 1,480 s each on 16 vCPUs (AMD EPYC, Intel Xeon).", "HSE06 single point with a core hole, in VASP, from a semilocal warm-up, 7 runs (216 atoms): 1,190 to 1,848 s each on 16 vCPUs (AMD EPYC, Intel Xeon).", "PBEsol single points without a core hole and with each, in VASP, from a semilocal warm-up, 5 runs (216 atoms): 235 to 830 s each on 16 vCPUs (AMD EPYC).", "PBEsol single point without a core hole, in VASP, from a semilocal warm-up (216 atoms): 310 s on 16 vCPUs (AMD EPYC)."]}